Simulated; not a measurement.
{"subject": "Segregation of Al in place of Ir to the Σ3 (112)[1-10] symmetric tilt boundary of IrAl (CsCl type)", "series": ["Guests in place of Ir at the Σ3 (112)[1-10] symmetric tilt boundary of IrAl (CsCl type), in which the guest changes", "Al in place of Ir at the grain boundaries of IrAl (CsCl type), in which the boundary changes"], "method": "Plane-wave PAW r²SCAN, at a cutoff of 570 eV, with no spin–orbit coupling, zero-point energy or entropy. The periodic cell has 160 sites and one guest for every 0.88 nm² of the boundary, 9.9 Å from its images. Its size is fixed, and its second boundary, whose atoms are held, is 12.4 Å away. The learned potential PET-MAD proposed forms at the boundary from 30 starts. r²SCAN relaxed 3 of those forms, mostly the likeliest to be lowest. The perfect crystal, in a cell of 128 sites, was searched likewise. A guest beside a vacancy wasn't tried, and a large one may lie lower there. Relaxations ran to 0.015 eV/Å, looser than the program's default, on 4 k-points with a Gaussian smearing of 0.25 eV. Each energy is a single point on 27 k-points, at a smearing of 0.15 eV, with a search for lower electronic states, extrapolated to no smearing. In those the program solves a few k-points and interpolates to the rest, which isn't its default, and the search's trials take a coarser mesh. The other cells' meshes are about as dense. The other methods are such single points on r²SCAN's lowest structures, scaled to their own volume of IrAl: PBEsol (330 eV, lengths × 0.9984) and RPBE (330 eV, lengths × 1.0128). Neighbours are an element's atoms up to 1.25 times as far as its nearest. A segregation energy is a form's energy less that of the guest's lowest form in the perfect crystal, so a negative one means that the boundary binds it. Whether the guest would dissolve or precipitate isn't tested.", "known_errors": "In our tests on 6 cases in conducting compounds, twice the area moved the lowest segregation energy by 0.03 eV on average (3% of the mean size, and at most 0.05 eV), and the change in the work of separation by 0.02 eV on average (2% of the mean size, and at most 0.03 eV). Harder searches on other potentials found a form over 0.05 eV lower, in the bulk or at the boundary, in 1 of 20 random cases, and on the faces in 1 of 20. The wider cells were of NiAl, RuAl and TiN, the searches were in those, ZrN and TaN, and neither had a silicide or an antisite. Perfect IrAl is barely stable against vacancies, and in r²SCAN slightly unstable. ", "lab_check": "Too few measurements could be compared to pass or fail our segregation energies in conducting compounds. Against the only one, a loosely measured free energy in NiAl, r²SCAN bound the guest too strongly, by 438% of the measured size.", "clean_boundary": {"method": "r²SCAN", "crystal": "CsCl type", "sigma": 3, "disorientation_deg": 60.0, "energy_J_m2": 0.603, "excess_volume_A": 0.17, "work_of_separation_J_m2": 4.16, "roomiest_hole_radius_A": 1.9, "roomiest_hole_radius_in_the_bulk_A": 1.67, "repeat_in_coincidence_cells": 1, "found_by": "A search of 1,282 trials on interatomic potentials, ranked by the learned PET-MAD, varied the grains' slide, the boundary's number of atoms and its repeat, at the crystal's composition. r²SCAN relaxed the lowest candidates, and this is the lowest of those that ended soundly, or the simplest that ties with it."}, "in_the_perfect_crystal": [{"form": "in place of Ir", "r²SCAN": {"site_without_the_guest": {"neighbours": "8 Al at a mean 2.59 Å and 6 Ir at a mean 2.99 Å", "Voronoi_volume_A3": 13.4}, "guest_to_neighbours_A": {"Al": [2.64, 2.64, 2.64, 2.64, 2.64, 2.64, 2.64, 2.64], "Ir": [2.94, 2.94, 2.94, 2.94, 2.94, 2.94]}, "guest_Voronoi_volume_A3": 13.8, "largest_move_of_the_host_A": 0.05, "guest_Bader_charge_e": 1.59}}], "at_the_boundary": [{"form": "in place of Ir, 1.4 Å from the plane", "such_places_per_nm2": 9.11, "r²SCAN": {"site_without_the_guest": {"neighbours": "7 Al at a mean 2.59 Å and 6 Ir at a mean 2.95 Å", "Voronoi_volume_A3": 13.9}, "guest_to_neighbours_A": {"Ir": [2.48, 2.94, 2.94, 2.95, 2.96, 3.0], "Al": [2.66, 2.67, 2.67, 2.7, 2.71, 2.71, 2.72]}, "guest_Voronoi_volume_A3": 14.4, "largest_move_of_the_host_A": 0.12, "guest_Bader_charge_e": 1.69, "segregation_energy_eV": -1.13}}, {"form": "in place of Ir, 2.5 Å from the plane (the tightest site)", "such_places_per_nm2": 9.11, "r²SCAN": {"site_without_the_guest": {"neighbours": "8 Al at a mean 2.60 Å and 6 Ir at a mean 3.00 Å", "Voronoi_volume_A3": 13.5}, "guest_to_neighbours_A": {"Al": [2.61, 2.64, 2.64, 2.66, 2.66, 2.66, 2.69, 2.71], "Ir": [2.78, 2.78, 3.0, 3.02, 3.04, 3.05]}, "guest_Voronoi_volume_A3": 13.9, "largest_move_of_the_host_A": 0.11, "guest_Bader_charge_e": 1.65, "segregation_energy_eV": -0.2}}, {"form": "in place of Ir, on the plane (the roomiest site)", "such_places_per_nm2": 4.56, "r²SCAN": {"site_without_the_guest": {"neighbours": "8 Al at a mean 2.63 Å and 6 Ir at a mean 3.05 Å", "Voronoi_volume_A3": 14.2}, "guest_to_neighbours_A": {"Al": [2.53, 2.68, 2.68, 2.82, 2.82, 2.82, 2.83, 2.83], "Ir": [2.83, 2.83, 2.84, 2.84, 3.17, 3.18]}, "guest_Voronoi_volume_A3": 14.9, "largest_move_of_the_host_A": 0.18, "guest_Bader_charge_e": 1.32, "segregation_energy_eV": 0.11}}], "lowest_form": {"segregation_energy_eV": {"r²SCAN": -1.13, "PBEsol": -1.08, "RPBE": -1.04}, "agreement": "The methods agree on the sign. In r²SCAN, PBEsol and RPBE the boundary binds the guest. They span 0.09 eV, or 8% of the largest."}, "cohesion": {"method": "The cell is parted at a cut whose work is within 3% of the least that was found for the clean boundary, by 13 Å of vacuum, with a dipole correction, and relaxed. The change in the work of separation is the guest's energy on the faces less that in its lowest form at the boundary (Rice and Wang's measure), so a positive one strengthens it and a negative one embrittles it. This is ideal brittle parting, with no plasticity, and it matters only as far as the guest gathers there. r²SCAN relaxed 2 of the potential's forms on the faces.", "lab_check": "Too few measurements could be compared to pass or fail our changes to cohesion in conducting compounds. r²SCAN had the right sign for 0 of 2 guests that mechanical tests find to strengthen NiAl's boundaries, or for 2 of 2 with the guest left where the cut finds it. No other compound was checked.", "with_the_guest_in_its_lowest_form_on_or_just_under_either_face": {"form": "1.1 Å beyond the outermost plane of a face that ends in Al and Ir, with one Ir site left empty on the other face", "r²SCAN": {"site_without_the_guest": {"neighbours": "5 Al at a mean 2.51 Å and 3 Ir at a mean 2.92 Å"}, "guest_to_neighbours_A": {"Ir": [2.41, 2.42, 2.63], "Al": [2.6, 3.22, 3.23]}, "largest_move_of_the_host_A": 0.25, "guest_Bader_charge_e": 1.6, "change_in_work_function_eV": -0.11, "segregation_energy_eV": -3.35}, "change_in_work_of_separation_eV_per_guest": {"r²SCAN": -2.22, "PBEsol": -2.25, "RPBE": -1.87}, "at_this_coverage": {"r²SCAN": {"J_m2": -0.41, "percent_of_the_clean_work": -9.7}}, "agreement": "The methods agree on the sign. In r²SCAN, PBEsol and RPBE it lowers the work of separation of the boundary. They span 0.38 eV, or 17% of the largest."}, "with_the_guest_left_where_that_cut_finds_it": "the same form"}, "structure": {"about": "The lowest form at the boundary, relaxed in r²SCAN, in Å, from the guest outwards. The boundary is normal to z.", "cell": [[8.467, 5.185, 0.0], [-8.467, 5.185, 0.0], [0.0, 0.0, 24.784]], "atoms": "Al 0.00 0.00 0.00; Ir 0.00 -0.06 2.48; Al 0.00 2.65 -0.11; Al 2.16 0.89 -1.29; Al -2.17 0.89 -1.29; Al 0.00 -0.88 -2.55; Al 2.22 -0.92 1.26; Al -2.22 -0.92 1.26; Al 0.00 -2.71 -0.13; Ir 2.05 -1.69 -1.26; Ir -2.05 -1.69 -1.26; Ir 2.10 1.70 1.18; Ir -2.12 1.70 1.19; Ir 0.00 1.69 -2.48; Al 0.00 2.55 2.55; Al 0.00 -2.62 2.54; Ir 4.24 -0.01 -0.16; Ir -4.24 -0.01 -0.16; Ir 2.13 3.45 -1.31; Ir -2.13 3.45 -1.31; Ir 2.12 -3.50 1.22; Ir -2.13 -3.50 1.22; Ir 0.00 -3.46 -2.57; Ir 2.11 0.00 -3.75; Ir -2.11 0.00 -3.75; Al 2.10 0.87 3.69; Al -2.11 0.87 3.69; Ir 2.11 -1.72 3.74; Ir -2.11 -1.72 3.74; Al 4.24 2.57 -0.12; Al -4.25 2.57 -0.12; Ir 4.25 0.00 2.60; Ir -4.25 0.00 2.60; Al 4.22 -0.87 -2.53; Al -4.22 -0.87 -2.53; Al 0.00 4.31 -2.54; Al 2.11 -2.58 -3.74; Al -2.12 -2.58 -3.74; Al 2.11 2.60 -3.74; Al 0.00 -0.86 4.95; Al -2.11 2.60 -3.74; Al 0.00 0.88 -4.97; Ir 0.00 5.16 -0.16; Ir 4.25 1.74 -2.57; Ir -4.25 1.74 -2.57; Ir 0.00 1.73 4.97; Ir 0.00 -1.72 -4.99; Ir 2.11 3.45 3.74; Ir -2.12 3.45 3.74; Al 4.22 2.57 2.56; Al -4.23 2.57 2.56; Ir 0.00 5.17 2.59; Ir 0.00 3.46 -4.97; Ir 0.00 -3.44 4.99; Al 6.34 -0.90 1.22; Al -6.34 -0.90 1.22; Al 6.35 0.87 -1.28; Al -6.35 0.87 -1.28; Ir 2.11 0.01 6.19; Ir -2.12 0.01 6.19; Al 0.00 4.33 4.96; Al 4.24 -0.86 4.97; Al -4.24 -0.86 4.97; Al 0.00 -4.32 -4.98; Al 4.23 0.87 -4.98; Al -4.24 0.87 -4.98; Al 2.11 -0.85 -6.21; Al -2.12 -0.85 -6.21; Ir 4.23 -1.72 -4.98; Ir -4.23 -1.72 -4.98; Ir 2.11 1.74 -6.19; Ir -2.12 1.74 -6.19; Ir 4.24 1.74 4.99; Ir -4.24 1.74 5.00; Al 2.12 -2.58 6.19; Al -2.12 -2.58 6.19; Al 2.11 2.61 6.18; Al -2.12 2.61 6.18; Ir 6.35 0.00 -3.76; Ir -6.35 0.00 -3.76; Ir 0.00 0.02 -7.39; Ir 2.11 -3.44 -6.20; Ir -2.12 -3.44 -6.20; Al 6.36 0.87 3.72; Al -6.36 0.87 3.72; Al 0.00 0.88 7.41; Ir 0.00 -1.71 7.41; Al 0.00 -2.57 -7.43; Al 0.00 2.61 -7.43; Ir 0.00 3.47 7.41; Ir 4.23 0.02 -7.40; Ir -4.24 0.02 -7.40; Al 0.00 -4.31 7.41; Al 4.23 0.88 7.41; Al -4.24 0.88 7.41; Ir 4.23 -1.71 7.41; Ir -4.24 -1.71 7.41; Ir 6.35 0.01 6.20; Ir -6.35 0.01 6.20; Al 6.35 -0.85 -6.21; Al -6.35 -0.85 -6.21; Al 4.23 -2.57 -7.43; Al -4.24 -2.57 -7.43; Al 2.11 -0.85 8.64; Al -2.12 -0.85 8.64; Al 2.11 0.88 -8.68; Al -2.12 0.88 -8.68; Ir 0.00 -5.17 -7.40; Ir 2.11 1.75 8.63; Ir -2.12 1.75 8.63; Ir 2.11 -1.70 -8.65; Ir -2.12 -1.70 -8.65; Ir 2.11 -3.44 8.63; Ir -2.12 -3.44 8.63; Ir 2.11 3.48 -8.65; Ir -2.12 3.48 -8.65; Ir 0.00 0.02 9.83; Al 0.00 -0.81 -9.84; Ir 0.00 1.76 -9.81; Al 0.00 -2.57 9.86; Al 0.00 2.62 9.86; Ir 0.00 -3.42 -9.81; Ir 4.23 0.02 9.83; Ir -4.24 0.02 9.83; Al 4.23 -0.81 -9.84; Al -4.24 -0.82 -9.84; Al 6.35 -0.85 8.64; Al -6.35 -0.85 8.64; Al 0.00 4.37 -9.84; Al 6.35 0.88 -8.68; Al -6.35 0.88 -8.68; Ir 4.23 1.76 -9.81; Ir -4.24 1.76 -9.81; Al 4.23 -2.57 9.86; Al -4.24 -2.57 9.86; Ir 0.00 -5.16 9.83; Al 2.11 0.89 11.11; Al -2.12 0.89 11.11; Ir 2.11 0.06 -11.18; Ir -2.12 0.06 -11.18; Ir 2.11 -1.70 11.09; Ir -2.12 -1.70 11.09; Al 2.11 -2.53 -11.18; Al -2.12 -2.53 -11.18; Al 2.11 2.66 -11.18; Al -2.12 2.66 -11.18; Ir 2.11 3.49 11.08; Ir -2.12 3.49 11.08; Al 0.00 -0.81 12.27; Ir 0.00 1.76 12.24; Ir 0.00 -3.42 12.24; Al 6.35 0.89 11.12; Al -6.35 0.89 11.12; Ir 6.35 0.06 -11.18; Ir -6.35 0.06 -11.18; Al 4.23 -0.81 12.27; Al -4.24 -0.82 12.27; Al 0.00 4.37 12.27; Ir 4.23 1.76 12.24; Ir -4.24 1.76 12.24"}, "run_times": ["relaxations with the learned potential PET-MAD, which propose the guest's sites, 3 runs (128 to 160 atoms): 44 to 167 s each on 16 vCPUs (AMD EPYC).", "r²SCAN relaxation, 7 runs (128 to 160 atoms): 139 to 401 s each on 8 vCPUs (AMD EPYC).", "r²SCAN single point, with a search for lower electronic states, in the DFT code, 4 runs (128 to 160 atoms): 34 to 73 s each on one H200.", "r²SCAN single point, with a search for lower electronic states, in the DFT code, 4 runs (128 to 160 atoms): 35 to 74 s each on one H100.", "PBEsol stresses of the perfect crystal, for its lattice, in the DFT code (2 atoms): 8 s on 16 vCPUs (AMD EPYC).", "PBEsol single point, with a search for lower electronic states, in the DFT code, 5 runs (128 to 160 atoms): 16 to 25 s each on one H200.", "RPBE stresses of the perfect crystal, for its lattice, in the DFT code (2 atoms): 8 s on 16 vCPUs (AMD EPYC).", "RPBE single point, with a search for lower electronic states, in the DFT code (128 atoms): 18 s on one H100.", "RPBE single point, with a search for lower electronic states, in the DFT code, 5 runs (128 to 160 atoms): 19 to 29 s each on one H200.", "PBEsol single point, with a search for lower electronic states, in the DFT code (160 atoms): 19 s on one H100.", "r²SCAN relaxation, 4 runs (160 atoms): 14 to 22 s each on one H200."]}